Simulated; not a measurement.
{"formula": "SrMgF4", "space_group": "Cmc2_1", "property": "Pockels effect", "method": {"name": "r²SCAN perturbation theory for χ⁽²⁾, the Raman tensors, the Born charges and the vibrations at Γ, in a clamped cell at 0 K and at low optical frequency", "program": "The DFT code, with our own scripts for combining those by Veithen, Gonze and Ghosez's formula", "known_error": "In our tests on ten bulk crystals with gaps over 1.5 eV in r²SCAN, a main entry was typically 16% from the measured one and 0.6 to 1.3 times it, but three or four times off against films of AlN and GaN, and other entries were rougher."}, "notes": ["r is in Voigt's notation, with x, y and z along a, b and c. Symmetry gives the entries that aren't listed, and all change sign in the inverted crystal.", "Each largest value is over all polarisations of the light and directions of the field. The field's sense, which isn't given, is the one that makes r positive, and its parts' signs follow that.", "A field E changes the refractive index n by −n³rE/2.", "The remaining notes are on the crystal's structure and ground state.", "The gap of a halide in r²SCAN is typically 25 to 35% too narrow, by our tests."], "caution": "Some of these results are doubtful; see the notes after them.", "structure": {"cell": {"a": 3.942, "b": 14.403, "c": 5.61}, "sites": [["Sr", "4a", 0, 0.1578, 0], ["Mg", "4a", 0, 0.4156, 0.0532], ["F", "4a", 0, 0.0844, 0.5743], ["F", "4a", 0, 0.2984, 0.2457], ["F", "4a", 0, 0.3384, 0.7684], ["F", "4a", 0, 0.4659, 0.3888]], "relaxed_in": "r²SCAN", "starting_structure": "a measured one from the Crystallography Open Database"}, "values": {"largest_r_pm_per_V": 1.92, "largest_n3r_pm_per_V": 5.76, "largest_n3r_over_the_permittivity_along_the_field_pm_per_V": 0.37, "of_the_largest_r": {"light_polarised": "at θ = 45° from z and φ = 90° from x", "field": "at θ = 85° from z and φ = −90° from x", "electrons_part_pm_per_V": -0.01, "ions_part_pm_per_V": 1.93, "clamped_permittivity_along_the_field": 16.3, "vibrations_that_give_most": [{"frequency_cm-1": 61, "part_pm_per_V": 2.29, "kinetic_energy": "51% on Sr and 45% on F"}, {"frequency_cm-1": 121, "part_pm_per_V": -0.37, "kinetic_energy": "67% on F and 24% on Sr"}]}, "of_the_largest_n3r_over_the_permittivity": {"light_polarised": "at θ = 40° from z and φ = 90° from x", "field": "at θ = 48° from z and φ = −90° from x", "refractive_index": 1.444, "r_pm_per_V": 1.55, "electrons_part_pm_per_V": 0.02, "ions_part_pm_per_V": 1.53, "clamped_permittivity_along_the_field": 12.5, "vibrations_that_give_most": [{"frequency_cm-1": 61, "part_pm_per_V": 1.69, "kinetic_energy": "51% on Sr and 45% on F"}]}, "r_pm_per_V": {"r42": 1.91, "r13": -0.53, "r33": -0.49, "r51": 0.2, "r23": 0.17}, "electrons_parts_pm_per_V": {"r42": -0.01, "r13": 0.02, "r33": -0.05, "r51": 0.02, "r23": -0.01}, "ions_parts_pm_per_V": {"r42": 1.92, "r13": -0.55, "r33": -0.43, "r51": 0.18, "r23": 0.18}, "refractive_indices_for_light_polarised": {"along a": 1.458, "along b": 1.434, "along c": 1.451}}, "ground_state": {"method": "r²SCAN", "program": "dft", "energy_above_hull_meV_per_atom": 18, "magnetic_order": "none"}, "notes_on_the_results": {"notes": ["The electrons' response keeps r²SCAN's own gap, which is about 7.8 eV on its k-mesh, though a mesh can miss the band edges. The cell is clamped, as above its acoustic resonances, so the part that a piezoelectric strain adds is left out.", "An error of 0.06 eV/Å² in the force constants could change the largest r by up to about 0.34 pm/V.", "The product n³r is largest for about the same light and field as r.", "An error of 0.06 eV/Å² in the force constants could change the r in the largest n³r over the permittivity by up to about 0.27 pm/V."]}, "run_times": {"this_property": ["r²SCAN DFPT Raman tensors and χ⁽²⁾ with their ground state (12 atoms, 48 k-points, 100-point k-mesh for the density and further k-points of its own for the field's response): 20 s on 16 vCPUs (AMD EPYC).", "r²SCAN DFPT Γ-point phonons, permittivity and Born charges with their ground state (12 atoms, 60 k-points, further k-points of its own for the field's response): 22 s on 16 vCPUs (AMD EPYC).", "Together these used 11 vCPU-minutes."]}}